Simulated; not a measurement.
{"formula": "Na6HfO5", "space_group": "I4mm", "property": "effective masses", "method": {"name": "r²SCAN without spin–orbit coupling or phonons, as the bare bands' conductivity masses, averaged over each edge's carriers at 300 K", "program": "The DFT code and BoltzTraP2 26.3.1", "known_error": "We have no test on bands as narrow as its holes', whose masses depend strongly on the functional, and whose real carriers often hop as small polarons, while in our tests the electrons' masses of 12 semiconductors were 8% off HSE06's."}, "notes": ["A carrier's mass is the harmonic mean over directions.", "The distance to the next band is the least at one k-point, among the states within 0.1 eV of the edge.", "The remaining notes are on the crystal's structure and ground state.", "The gap in r²SCAN is typically 20 to 30% too narrow, by our tests."], "values": {"electron_mass_mₑ": 0.45, "electron_masses_by_direction_mₑ": {"in the ab plane": 0.45, "along c": 0.46}, "electron_density_of_states_mass_mₑ": 0.44, "effective_density_of_conduction_states_at_300_K_per_cm3": 7.4e+18, "conduction_bottom_at": "Γ", "distance_to_the_next_conduction_band_eV": 3.12, "hole_mass_mₑ": 4.1, "hole_masses_by_direction_mₑ": {"in the ab plane": 3.2, "along c": 9.4}, "hole_density_of_states_mass_mₑ": 4.0, "effective_density_of_valence_states_at_300_K_per_cm3": 2e+20, "valence_top_at": "Γ", "distance_to_the_next_valence_band_eV": 0.38}, "structure": {"cell": {"a": 7.625, "c": 5.421}, "sites": [["Na", "4b", 0, 0.5, 0], ["Na", "8c", 0.1989, 0.1989, 0.1044], ["Hf", "2a", 0, 0, 0.6576], ["O", "2a", 0, 0, 0.2946], ["O", "8d", 0.2633, 0, 0.7598]], "relaxed_in": "r²SCAN", "starting_structure": "a calculated one, made by putting other elements into a structure from the Materials Project or the Crystallography Open Database and relaxing it with the learned potential PET-OMat"}, "ground_state": {"method": "r²SCAN", "program": "dft", "energy_above_hull_meV_per_atom": 15, "magnetic_order": "none"}, "run_times": {"this_property": ["r²SCAN single point with band energies, 4 runs (12 atoms, 81 k-points): from 15 s (bands at 19 k-points) to 25 s (bands at 60 k-points) on 4 vCPUs (Intel Xeon), summing to 83 s.", "r²SCAN single point with band energies, 2 runs (12 atoms, 81 k-points, bands at 320 k-points): 9 to 30 s each on 16 vCPUs.", "BoltzTraP2, band interpolation and Boltzmann transport (12 atoms, 4 bands, 148 irreducible k-points): 12 s on 4 vCPUs (AMD EPYC).", "Together these used 17 vCPU-minutes."]}}